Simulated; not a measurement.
{"formula": "LiTaO3", "space_group": "R3c", "property": "point defect", "of": {"defect": "Ti on Li's site"}, "method": {"name": "HSE06 supercell at one k-point, with the atoms relaxed from where r²SCAN left them after a search in PBEsol, and corrected for its size, with r²SCAN's changes of energy in a larger supercell of 190 atoms", "program": "VASP 6.6.1, with our DFT code for the band gap and the permittivities, and pydefect 0.10.1 for the correction", "known_error": "Twelve levels of V to Ni in five semiconductors, none an oxide or halide, lay 0.2 eV too near the valence band on average and up to 0.75; those tests had no larger supercell and no relaxation in the hybrid. This method failed a later check on 3d metals on a host atom's site, though it would have passed without the cases in Ge. It missed 10 of 29 measured levels, and we allowed at most a fifth. With each missed one put at a band edge, it was off by 22% of the gap on average, and a guess of mid-gap by 22%. That leaves out 16 more, which it hadn't settled or hadn't been run for. Of the 14 in hosts other than Ge it missed 1, and was off by 9%, against that guess's 22%."}, "notes": ["Charges from +3 to −1 were calculated, in a supercell of 80 atoms whose images lie 10.3 Å apart. There, at one mean-value k-point, away from Γ, VASP relaxed 24 defect structures with PBEsol, and then, with r²SCAN, the best at each charge that the defect held. A relaxation stops, often at its first step in the second functional, once it is predicted to gain under 4 meV more in the first or 8 meV in the second, and that gain is counted. One that runs out of steps may have up to 50 meV left. The size correction (after Kumagai and Oba) uses a static permittivity of 33 to 39 by axis.", "Where Ti has a partly filled d or f shell, its levels are less sure, since its starting structures and spins come from semilocal functionals, and a hybrid too can misplace such a shell.", "Each charge's spin was chosen at a k-point that splits degenerate levels, and in PBEsol unless another came close there, so a higher one may be the true one. Only the nearest neighbours are listed, so longer bonds may be left out.", "In such a compound of Ta, HSE06's gap may be too wide as well as too narrow, and the levels' depths err with it.", "The remaining notes are on the crystal's structure and ground state.", "In a wide-gap oxide of Ti, V, Nb, Ta, Mo or W, the gap in r²SCAN is typically 0 to 15% below the measured edge of absorption, by our tests.", "With spin–orbit coupling a gap in r²SCAN is usually too narrow, so it needn't be nearer the real one than the gap without."], "caution": "Some of these results are doubtful; see the notes after them.", "structure": {"cell": {"a": 5.136, "c": 13.8}, "sites": [["Li", "6a", 0, 0, 0], ["Ta", "6a", 0, 0, 0.2168], ["O", "18b", 0.0471, 0.3437, 0.2856]], "relaxed_in": "r²SCAN", "starting_structure": "a measured one from the Crystallography Open Database"}, "values": {"host_band_gap_eV": 5.41, "stable_charges": [3, 2, 1, 0, -1], "transition_levels": [{"charges": "+3/+2", "above_valence_band_eV": 3.62, "below_conduction_band_eV": 1.78}, {"charges": "+2/+1", "above_valence_band_eV": 4.66, "below_conduction_band_eV": 0.74}, {"charges": "+1/0", "above_valence_band_eV": null, "below_conduction_band_eV": null}, {"charges": "0/-1", "above_valence_band_eV": null, "below_conduction_band_eV": null}], "capture_of_a_carrier": {"charge_before": 2, "captures": "hole", "zero_phonon_line_eV": 3.62, "relaxation_energy_eV": 1.19, "mean_phonon_energy_meV": 75, "huang_rhys_factor": 16.0, "classical_barrier_to_nonradiative_capture_eV": 1.24, "emission_peak_if_radiative_eV": 2.43, "emission_width_at_300_K_eV": 0.74}}, "ground_state": {"method": "r²SCAN", "program": "our DFT code", "energy_above_hull_meV_per_atom": 0, "magnetic_order": "none"}, "notes_on_the_results": {"notes": ["VASP then relaxed the perfect cell and five of the defect's structures in HSE06, on the same lattice. The perfect cell's atoms moved by up to 0.02 Å, which gained 0.08 eV, and the defect's structures were given the same moves beforehand. The valence-band top is the perfect cell's highest level, moved by r²SCAN's step from its k-point to the true top. The gap of 5.41 eV is HSE06's by our DFT code on r²SCAN's structure, plus the 0.02 eV by which relaxing widened it at the cell's k-point. These values leave out spin–orbit coupling, which narrows the ground state's gap by 0.13 eV.", "A carrier is widely spread in the hybrid. In so small a cell its exchange with itself and the size correction then make its level too deep, so that isn't settled.", "With r²SCAN, VASP also relaxed the states that are stable or nearly so in a larger supercell, of 190 atoms whose images lie 13.7 Å apart, and corrected them likewise. That changed their energies by +0.06 eV at +3, −0.02 eV at +2, −0.01 eV at +1, −0.04 eV at 0 and +0.01 eV at −1. HSE06 wasn't run in that cell, and its energies at those charges are given the same changes.", "As the Fermi level rises through the gap, the defect's charge goes from +3 to +2, then +1, then 0, then −1. (+3/+2) lies 3.62 eV above the valence-band top and 1.78 eV below the conduction-band bottom. (+2/+1) lies 4.66 eV above the valence-band top and 0.74 eV below the conduction-band bottom. (+1/0) isn't settled, and came out 5.02 eV above the valence-band top and 0.39 eV below the conduction-band bottom. (0/−1) isn't settled, and came out 5.29 eV above the valence-band top and 0.12 eV below the conduction-band bottom.", "Counting from the valence-band top, the study from r²SCAN's energies, in HSE06's gap of 5.39 eV on r²SCAN's structure, has (+3/+2) at 3.91 eV; (+2/+1) at 4.57 eV; (+1/0) at 4.88 eV; (0/−1) at 5.07 eV. Not all of that study's levels are settled.", "At a charge of +3, it has 6 O at 1.89 to 2.06 Å, where Li had 6 O at 2.05 to 2.28 Å. At a charge of +2, with one unpaired electron and 92% of the atoms' spin on one Ti, it has 6 O at 2.02 to 2.09 Å, where Li had 6 O at 2.05 to 2.28 Å. At a charge of +1, with two unpaired electrons and 78% of the atoms' spin on one Ti, it has 6 O at 2.07 to 2.15 Å, where Li had 6 O at 2.05 to 2.28 Å. At a charge of 0, with three unpaired electrons and 50% of the atoms' spin on one Ti, it has 6 O at 2.08 to 2.16 Å, where Li had 6 O at 2.05 to 2.28 Å. At a charge of −1, it has 6 O at 2.07 to 2.23 Å, where Li had 6 O at 2.05 to 2.28 Å, and lies 0.4 Å off the site.", "The defect's own relaxation in HSE06 gained 0.04 eV at +3, 0.02 eV at +2, 0.04 eV at +1, 0.10 eV at 0 and 0.11 eV at −1. At a charge of 0 a carrier has a wide orbital, which in so small a cell gains up to 0.16 eV too much by exchange with itself, so it may be bound that much less.", "At a charge of +2 the defect can capture a hole from the valence-band top, which frees 3.62 eV. The atoms then move, by 1.8 amu^½ Å in mass-weighted distance, and give 1.19 eV to phonons, so the emission peaks at 2.43 eV. Of that relaxation, 0.48 eV is the correction for the cell's size, mostly for the ions' polarisation beyond it. The motion and its forces are only those within the cell. By the forces that set off that motion, the phonons' mean energy is 75 meV, and so the Huang–Rhys factor is 16. That makes the band 0.70 eV wide at half its height in the cold, and 0.74 eV at 300 K. The two states' parabolas cross 1.2 eV up, which is the classical barrier to capture without light. Any error in HSE06's gap passes into these energies. Stiff modes rule the phonons' mean energy, so the Huang–Rhys factor is a lower bound. This isn't the light of a transition within Ti's own d or f shells, which wasn't calculated. In our one test, HSE06 put the emission of C in GaN 0.6 eV too low.", "In r²SCAN another spin lay about as low at a charge of +1. The hybrid may not have been run with that spin, so such a charge may be more stable than it seems here.", "The functionals r²SCAN and HSE06 agree that this defect can turn positive (a donor level) or negative (an acceptor level), and that it is stable at a charge of +3, +2, +1, 0 and −1. A level counts here however deep it is, and needn't dope the crystal. The defect has no settled list of charges in DD-RSH-CAM. Of the levels that can be compared, (+3/+2) differs most: r²SCAN and HSE06 put it 73% and 67% of the way up their gaps, and differ by 6% of the gap. Levels that aren't settled in r²SCAN, HSE06 or DD-RSH-CAM are left out of this comparison, and the functionals may differ more on those. These results aren't independent: each hybrid starts from r²SCAN's structures and spins and tries no other charge, and r²SCAN takes HSE06's band edges.", "The remaining notes are on the crystal's structure and ground state.", "Learned potentials relaxed some other structures of this formula and put them higher, and DFT didn't calculate them, so one may still be lower."]}, "run_times": {"this_property": ["Our DFT code, r²SCAN single point (10 atoms, 108 k-points): 4 s on 4 vCPUs (Intel Xeon 6975P-C).", "Our DFT code, HSE06 single point with band energies (10 atoms, 4×4×4 k-mesh, bands at 3 k-points): 14 s on 16 vCPUs (Intel Xeon).", "Our DFT code, r²SCAN single point with band energies (10 atoms, 6×6×6 k-mesh, bands at 4 k-points): 6 s on 4 vCPUs (AMD EPYC 9R45).", "Our DFT code, r²SCAN DFPT Γ-point phonons, permittivity and Born charges with their ground state (10 atoms, 108 k-points, further k-points of its own for the field's response): 42 s on 4 vCPUs (Intel Xeon Platinum 8259CL).", "pydefect, finite-size charge corrections, 36 runs: 2 to 3 s each on 4 vCPUs (AMD EPYC), summing to 83 s.", "Its runs, timed or not, include those on the perfect crystal, and the semilocal search for the defect's structures."]}}